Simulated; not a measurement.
{"formula": "AgPt(SO4)2", "space_group": "C2/m", "property": "a calculation that gave no result", "of": {"calculation": "magnetocrystalline anisotropy", "settings": {"functional": "r2SCAN", "self-consistent": false}}, "method": {"name": "magnetocrystalline anisotropy, for the crystal as relaxed in r²SCAN", "program": "dft"}, "notes": ["The remaining notes are on the crystal's structure and ground state.", "The magnetic orders were compared without spin–orbit coupling, which is strong on Pt, and can change which is lowest.", "r²SCAN can choose the wrong magnetic order, or give one to a crystal that really has none."], "caution": "The crystal's structure or ground state is in some doubt; see the notes after the results.", "structure": {"cell": {"a": 8.401, "b": 5.118, "c": 7.344, "beta": 92.7}, "sites": [["Ag", "2a", 0, 0, 0], ["Pt", "2c", 0, 0, 0.5], ["S", "4i", 0.3643, 0, 0.2839], ["O", "4i", 0.2816, 0, 0.1075], ["O", "4i", 0.2702, 0, 0.4447], ["O", "8j", 0.0253, 0.2611, 0.7091]], "relaxed_in": "r²SCAN", "starting_structure": "a calculated one, made by putting other elements into a structure from the Materials Project or the Crystallography Open Database and relaxing it with the learned potential PET-OMat"}, "ground_state": {"method": "r²SCAN", "program": "dft", "energy_above_hull_meV_per_atom": 22, "magnetic_order": "antiferromagnetic"}, "notes_on_the_results": {"notes": ["The anisotropy is not settled, since second variation couldn't be solved, and self-consistent runs alone aren't made for an order of so low a symmetry. The finest k-mesh has 36 points, with a smearing of 0.05 eV.", "The remaining notes are on the crystal's structure and ground state.", "Without a U, the gap in r²SCAN of a compound with moments on an open d shell can be several times too narrow."]}, "run_times": {"this_calculation": ["r²SCAN single point with force-theorem magnetic anisotropy, stopped by an error (24 atoms, 36 k-points, spin-polarised): 25 s on 16 vCPUs (AMD EPYC).", "r²SCAN single point (24 atoms, 36 k-points, spin-polarised): 17 s on 16 vCPUs (AMD EPYC).", "pymatgen, Ewald sums of magnetic dipoles: 1 s on 4 vCPUs (AMD EPYC).", "Together these used 11 vCPU-minutes."]}}